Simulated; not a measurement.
{"formula": "Zr2Ga3", "space_group": "Fdd2", "property": "phonon-limited electrical resistivity", "method": {"name": "Harmonic phonons and their coupling to the electrons by linear response in r²SCAN, without spin–orbit coupling, and then the Boltzmann equation, whose result our own script scales to the converged plasma energy", "program": "dft", "known_error": "In our tests it gave 0.35 to 1.6 times the measured resistivities of 37 compounds, and typically 0.85 times."}, "notes": ["The mesh of phonons stands for a supercell 14 Å wide. The electrons' smearing of 0.4 eV, with which the phonons were calculated, can hide a weak charge-density wave. For the sums over the Fermi surface, the phonons and their coupling were interpolated onto a much denser mesh.", "The resistivity that is given without an axis is the inverse of the conductivity's mean over directions, the mean free path is a mean too, and the plasma energy a root mean square.", "In our tests on 20 superconductors, λ in r²SCAN was typically 1.5 times the value inferred from experiment."], "caution": "Some of these results are doubtful; see the notes after them.", "structure": {"cell": {"a": 9.459, "b": 13.804, "c": 5.497}, "sites": [["Zr", "16b", 0.0714, 0.198, 0], ["Ga", "8a", 0, 0, 0.1412], ["Ga", "16b", 0.0703, 0.1169, 0.5093]], "relaxed_in": "r²SCAN", "starting_structure": "a calculated one from the Materials Project"}, "values": {"resistivity_300K_microohm_cm": 40, "resistivity_by_axis_300K_microohm_cm": {"a": 43, "b": 63, "c": 27}, "resistivity_rise_300K_percent_per_K": 0.36, "resistivity_77K_microohm_cm": 6.1, "resistivity_of_8nm_wire_along_best_of_three_axes_300K_microohm_cm": 41, "current_weighted_mean_free_path_300K_nm": 5.5, "drude_lifetime_300K_fs": 11, "electronic_thermal_conductivity_by_wiedemann_franz_300K_W_per_m_K": 18, "plasma_energy_eV": 3.3, "plasma_energy_by_axis_eV": {"a": 3.1, "b": 2.6, "c": 4.1}, "root_mean_square_fermi_speed_1e6_m_per_s": 0.41, "states_of_both_spins_at_fermi_level_per_eV_per_atom": 0.44, "electron_phonon_coupling_lambda": 0.36, "transport_electron_phonon_coupling": 0.37, "phonon_energy_below_which_half_of_the_transport_coupling_lies_meV": 18, "phonon_energy_below_which_half_of_the_resistivity_at_77K_lies_meV": 15}, "ground_state": {"method": "r²SCAN", "program": "dft", "energy_above_hull_meV_per_atom": 0, "magnetic_order": "none"}, "notes_on_the_results": {"notes": ["In μΩ cm, the resistivity is 1207 times the transport coupling, λ_tr, over the square of the plasma energy in eV, times 0.96 for how fully 300 K excites the phonons, and times 1.02 for the rest: the current favours the states that scatter least, and the bands change within kT of the Fermi level. The rise with temperature and the value at 77 K are by Ziman's formula, which at 77 K lay 10 to 80% above the full Boltzmann equation in our tests.", "The wire is a square one along c, the best of three directions at right angles, whose walls scatter every electron diffusely. Wires in other directions may differ: in our two tests on cubic metals, they gave up to 7% more in NiAl, and about twice as much in ReO₃.", "The mean free path isn't scaled to the converged plasma energy, and its convergence with the mesh for the Fermi surface wasn't checked. With an eighth of the points on the mesh for the Fermi surface, the resistivity comes out 2% higher, and changes by up to 3% along single directions, and the wire's differs by 1%. The full mesh's density of states is within 3% of the converged one. The phonons' own mesh wasn't refined. The phonons were calculated directly at none of the wavevectors that would double the primitive cell, so an instability there could be missed."]}, "run_times": {"this_property": ["r²SCAN single point, 2 runs (10 atoms): 9 s (63 k-points) and 40 s (480 k-points) on 4 vCPUs (AMD EPYC).", "r²SCAN relaxation (10 atoms, 245 k-points, 3 steps): 9 s on 16 vCPUs (AMD EPYC).", "r²SCAN DFPT electron–phonon coupling with its ground state, Boltzmann resistivity and Eliashberg equations (10 atoms, 120 k-points, 15-point q-mesh, 3,240-point fine k- and q-mesh): 3.6 h on 60 vCPUs (Intel Xeon).", "Together these used 215 vCPU-hours."]}}